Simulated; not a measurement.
{"formula": "C10H10Cl4MnN2", "space_group": "C2/c", "property": "electric field gradients and quadrupole couplings", "method": {"name": "r²SCAN+rVV10", "program": "dft", "known_error": "In our tests on 74 crystals, none a known magnet or with a U, 83 quadrupole couplings lay typically 10% from the measured ones, but small ones can be far off, and in four salts with nearly degenerate d orbitals Fe's Mössbauer splittings were mostly 1.6 to 3 times too large."}, "notes": ["The gradients are for atoms at rest. Vzz is the tensor's principal value of largest size. A coupling is the size of eQVzz/h, for the isotope's tabulated quadrupole moment Q (Stone, IAEA, INDC(NDS)-0833, 2021). A site's number counts its element's sites in the structure's order.", "The gradients are those of the magnetic state, whose order, uneven filling of the orbitals or slight distortion can give a site a gradient or an asymmetry that the structure's symmetry forbids. Where it makes a site's atoms differ, the largest is given. An NQR line leaves out the hyperfine field of that order, which would split it.", "Our tests had no ²H, and no ¹⁴N in a molecule. Where water or a CH₃, NH₃ or NH₄ group turns, a measured coupling is an average, and can be far smaller.", "The remaining notes are on the crystal's structure and ground state.", "Without a U, the gap in r²SCAN+rVV10 of a compound with moments on an open d shell can be several times too narrow.", "r²SCAN+rVV10 can choose the wrong magnetic order, or give one to a crystal that really has none."], "caution": "Some of these results are doubtful; see the notes after them.", "structure": {"cell": {"a": 15.368, "b": 12.605, "c": 6.797, "beta": 114.12}, "sites": [["N", "8f", 0.2316, 0.0842, 0.1419], ["H", "8f", 0.0501, 0.2485, 0.9069], ["H", "8f", 0.0754, 0.0899, 0.3258], ["H", "8f", 0.2165, 0.2437, 0.1862], ["H", "8f", 0.1994, 0.4132, 0.7415], ["H", "8f", 0.2422, 0.0769, 0.6005], ["Mn", "4e", 0, 0.419, 0.25], ["C", "8f", 0.0487, 0.0801, 0.835], ["C", "8f", 0.0891, 0.1747, 0.9395], ["C", "8f", 0.1028, 0.0132, 0.3958], ["C", "8f", 0.1812, 0.1744, 0.0949], ["C", "8f", 0.1952, 0.0088, 0.5488], ["Cl", "8f", 0.0998, 0.4394, 0.0233], ["Cl", "8f", 0.1115, 0.2831, 0.4825]], "relaxed_in": "r²SCAN+rVV10", "starting_structure": "a measured one from the Crystallography Open Database"}, "values": {"sites": {"N": {"Vzz_1e21_V_per_m2": 1.64, "asymmetry": 0.22, "isotope": "14N", "quadrupole_coupling_size_MHz": 0.808, "highest_NQR_line_MHz": 0.65}, "H1": {"Vzz_1e21_V_per_m2": 2.74, "asymmetry": 0.07, "isotope": "2H", "quadrupole_coupling_size_MHz": 0.19, "highest_NQR_line_MHz": 0.146}, "H2": {"Vzz_1e21_V_per_m2": 2.73, "asymmetry": 0.06, "isotope": "2H", "quadrupole_coupling_size_MHz": 0.188, "highest_NQR_line_MHz": 0.144}, "H3": {"Vzz_1e21_V_per_m2": 2.79, "asymmetry": 0.05, "isotope": "2H", "quadrupole_coupling_size_MHz": 0.193, "highest_NQR_line_MHz": 0.147}, "H4": {"Vzz_1e21_V_per_m2": 2.8, "asymmetry": 0.1, "isotope": "2H", "quadrupole_coupling_size_MHz": 0.193, "highest_NQR_line_MHz": 0.15}, "H5": {"Vzz_1e21_V_per_m2": 2.71, "asymmetry": 0.06, "isotope": "2H", "quadrupole_coupling_size_MHz": 0.187, "highest_NQR_line_MHz": 0.143}, "Mn": {"Vzz_1e21_V_per_m2": 1.68, "asymmetry": 0.39, "isotope": "55Mn", "quadrupole_coupling_size_MHz": 13.4, "highest_NQR_line_MHz": 3.92}, "C1": {"Vzz_1e21_V_per_m2": 3.55, "asymmetry": 0.3}, "C2": {"Vzz_1e21_V_per_m2": 3.65, "asymmetry": 0.34}, "C3": {"Vzz_1e21_V_per_m2": 3.12, "asymmetry": 0.24}, "C4": {"Vzz_1e21_V_per_m2": -3.64, "asymmetry": 0.8}, "C5": {"Vzz_1e21_V_per_m2": -3.47, "asymmetry": 0.74}, "Cl1": {"Vzz_1e21_V_per_m2": 4.06, "asymmetry": 0.99, "isotope": "35Cl", "quadrupole_coupling_size_MHz": 8.02, "highest_NQR_line_MHz": 4.61}, "Cl2": {"Vzz_1e21_V_per_m2": 4.92, "asymmetry": 0.18, "Vzz_axis": "towards a neighbouring Mn", "isotope": "35Cl", "quadrupole_coupling_size_MHz": 9.72, "highest_NQR_line_MHz": 4.89}}}, "ground_state": {"method": "r²SCAN+rVV10", "program": "dft", "energy_above_hull_meV_per_atom": 181, "magnetic_order": "antiferromagnetic", "kind_of_order_is_decided_in_this_method": false}, "notes_on_the_results": {"notes": ["By Löwdin's projections, Cl1's p orbital along the axis of Vzz holds 1.86 electrons, and the two across it 1.91 each on average; Cl2's p orbital along the axis of Vzz holds 1.86 electrons, and the two across it 1.93 each on average. These counts move charge from anions to cations, so they compare only between sites with like neighbours, and to about 0.03 electron. In our tests an imbalance of under 0.2 electron followed the gradient poorly.", "Where the asymmetry is near 1, Vzz's sign and axis say little.", "The remaining notes are on the crystal's structure and ground state.", "The magnetic order is undecided, since the lowest states are too close to rank with confidence.", "The gap depends on the order: in r²SCAN+rVV10 and on the same k-points, another state, with a net moment of 5.0 μB per formula unit, has a gap that is 0.06 eV narrower."]}, "run_times": {"this_property": ["r²SCAN+rVV10 single point with electric field gradients (54 atoms, 75 k-points, spin-polarised): 1.7 min on 16 vCPUs (AMD EPYC).", "r²SCAN+rVV10 single point (54 atoms, 75 k-points, spin-polarised): 2.1 min on 16 vCPUs (AMD EPYC).", "Together these used 60 vCPU-minutes."]}}